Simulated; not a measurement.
{"formula": "MgTi3Ni4", "space_group": "R-3m", "property": "electric field gradients and quadrupole couplings", "method": {"name": "r²SCAN", "program": "our DFT code", "known_error": "In our tests on 74 crystals, none a known magnet or with a U, 83 quadrupole couplings lay typically 10% from the measured ones, but small ones can be far off, and in four salts with nearly degenerate d orbitals Fe's Mössbauer splittings were mostly 1.6 to 3 times too large."}, "notes": ["The gradients are for atoms at rest. Vzz is the tensor's principal value of largest size. A coupling is the size of eQVzz/h, for the isotope's tabulated quadrupole moment Q (Stone, IAEA, INDC(NDS)-0833, 2021). A site's number counts its element's sites in the structure's order.", "The gradients are those of the magnetic state, whose order, uneven filling of the orbitals or slight distortion can give a site a gradient or an asymmetry that the structure's symmetry forbids. Where it makes a site's atoms differ, the largest is given. An NQR line leaves out the hyperfine field of that order, which would split it."], "caution": "Some of these results are doubtful; see the notes after them.", "values": {"sites": {"Mg": {"Vzz_1e21_V_per_m2": 0.06, "asymmetry": 0.0, "isotope": "25Mg", "quadrupole_coupling_size_MHz": 0.302, "highest_NQR_line_MHz": 0.091}, "Ti1": {"Vzz_1e21_V_per_m2": 0.05, "asymmetry": 0.0, "Vzz_axis": "along c (towards a neighbouring Ni)", "isotope": "49Ti", "quadrupole_coupling_size_MHz": 0.297, "highest_NQR_line_MHz": 0.064}, "Ti2": {"Vzz_1e21_V_per_m2": 0.0}, "Ni1": {"Vzz_1e21_V_per_m2": 1.08, "asymmetry": 0.0, "isotope": "61Ni", "quadrupole_coupling_size_MHz": 4.22, "highest_NQR_line_MHz": 2.11}, "Ni2": {"Vzz_1e21_V_per_m2": 0.27, "asymmetry": 0.0, "isotope": "61Ni", "quadrupole_coupling_size_MHz": 1.05, "highest_NQR_line_MHz": 0.523}}}, "structure": {"cell": {"a": 4.229, "c": 20.882}, "sites": [["Mg", "3a", 0, 0, 0], ["Ti", "3b", 0, 0, 0.5], ["Ti", "6c", 0, 0, 0.2535], ["Ni", "6c", 0, 0, 0.1334], ["Ni", "6c", 0, 0, 0.3835]], "relaxed_in": "r²SCAN", "starting_structure": "a calculated one from the Alexandria database"}, "ground_state": {"method": "r²SCAN", "program": "our DFT code", "energy_above_hull_meV_per_atom": 45, "magnetic_order": "antiferromagnetic", "kind_of_order_is_decided_in_this_method": false}, "notes_on_the_results": {"notes": ["At Ti1, a coarser mesh of k-points changes the gradient by 14%.", "At Ti2, Vzz is under 0.005 in size, and is counted as zero.", "The gradient at Ni1 and Ni2 is less sure than the known error says. In our repeats of gradients over 0.3 × 10²¹ V/m² that passed our other checks, our DFT code's and VASP's sizes differed by over a quarter at 17 of 48 sites of Ni and 12 of 44 of Ir, against 4% of all others.", "At Mg, Ni1 and Ni2, a coarser mesh of k-points may change the gradient by up to a quarter, or by 0.04 × 10²¹ V/m² where it is small.", "The remaining notes are on the crystal's structure and ground state.", "The magnetic order is undecided, since the lowest states are too close to rank with confidence. Only some starts reach its moments, and DFT often gives such a metal moments that the real one lacks, so this one's may not be real."]}, "run_times": {"this_property": ["Our DFT code, r²SCAN single point with electric field gradients, 2 runs (8 atoms, spin-polarised): 2.1 min (1,728 k-points) and 4.0 min (4,000 k-points) on 16 vCPUs (AMD EPYC)."]}}